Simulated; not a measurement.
{"formula": "LaTiNbO6", "space_group": "C2", "property": "core-level binding energy in X-ray photoemission", "of": {"line": "Ti 2p3/2"}, "method": {"name": "HSE06 without the valence electrons' spin–orbit coupling, with a core electron taken out of one atom in a supercell of 54 atoms, and the valence electrons relaxed (ΔSCF)", "program": "dft", "known_error": "In our tests without moments, this calculation in HSE06 missed 25 measured lines of B to Ti by 0.45 eV on average, mostly on the low side."}, "notes": ["The hole leaves the supercell charged. The DFT code adds 0.49 eV for its periodic images, with the electrons' permittivity of 4.1 to 5.2 that it gives in r²SCAN.", "Counted from the valence band's top, an energy tells as much of that top as of the atom's charge, and a spectrum that is counted from the Fermi level would lie higher.", "The energies are the calculation's own, with no measured line to set their scale. In the supercell, the DFT code's search for a lower state of the electrons was off. Satellites, vibrations and surfaces are left out.", "The remaining notes are on the crystal's structure and ground state.", "In a wide-gap oxide of Ti, V, Nb, Ta, Mo or W, the gap in r²SCAN is typically 0 to 15% below the measured edge of absorption, by our tests."], "structure": {"cell": {"a": 11.191, "b": 8.858, "c": 5.273, "beta": 115.06}, "sites": [["La", "2a", 0, 0, 0], ["La", "2b", 0, 0.3796, 0.5], ["Ti", "4c", 0.236, 0.6059, 0.2023], ["Nb", "4c", 0.2304, 0.77, 0.6955], ["O", "4c", 0.1411, 0.6063, 0.7931], ["O", "4c", 0.1406, 0.1498, 0.4041], ["O", "4c", 0.141, 0.2279, 0.9029], ["O", "4c", 0.1406, 0.7678, 0.2865], ["O", "4c", 0.1404, 0.9343, 0.7724], ["O", "4c", 0.1462, 0.4467, 0.2785]], "relaxed_in": "r²SCAN", "starting_structure": "a calculated one from the Materials Project"}, "values": {"binding_energy_from_the_valence_band_top_eV": 454.97, "counted_from": "the valence band's top"}, "ground_state": {"method": "r²SCAN", "program": "dft", "energy_above_hull_meV_per_atom": 14, "magnetic_order": "none"}, "notes_on_the_results": {"notes": ["The same calculation in plain r²SCAN gives 457.83 eV. Part of that difference is the core's own, and alike in all of the element's crystals.", "The remaining notes are on the crystal's structure and ground state.", "The crystal lies 14 meV per atom above another structure of this formula, one from the Materials Project in space group Pna2_1."]}, "run_times": {"this_property": ["HSE06 single point (18 atoms, 18 k-points): 15 s on 16 vCPUs (AMD EPYC).", "r²SCAN DFPT permittivity and Born charges with their ground state (18 atoms, 45 k-points, further k-points of its own for the field's response): 12 s on 16 vCPUs (AMD EPYC).", "pydefect, image-charge correction: 3 s on 4 vCPUs (AMD EPYC).", "HSE06 ΔSCF core-level binding energy from a ground state and a spin-polarised core-hole run (54 atoms, 6 k-points): 23 min on 16 vCPUs (AMD EPYC).", "r²SCAN single point (18 atoms, 18 k-points): 10 s on 4 vCPUs (Intel Xeon).", "r²SCAN ΔSCF core-level binding energy from a ground state and a spin-polarised core-hole run (54 atoms, 6 k-points): 57 s on 16 vCPUs (AMD EPYC).", "Together these used 6.5 vCPU-hours."]}}